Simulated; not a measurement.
{"property": "capture of carriers at a defect's level", "host": "wurtzite GaN", "formula": "GaN", "space_group": "P6_3mc", "defect": "P on a site of N next to P on a site of N", "symbol": "P_N–P_N", "level": "(+1/0)", "series": ["Capture at the levels of P_N–P_N in wurtzite GaN", "Capture at the (+1/0) level of P_N in wurtzite GaN, alone and with a neighbouring defect"], "method": "Every value is calculated by DFT, and not measured, in our plane-wave PAW DFT code. Each is under its method's name: the screened hybrid HSE06; DD-r²SCAN, which is r²SCAN with a share of 1/ε∞ = 0.184 of unscreened exact exchange; the middle-range hybrid HISS; or plain r²SCAN, whose gap is too narrow. The cell has 156 sites, on r²SCAN's lattice, with one mean-value k-point and smooth cutoffs centred on 480 eV (HSE06 and HISS) and 510 eV (DD-r²SCAN and r²SCAN). Each charge's start came from a search of many sites, shapes and spins in r²SCAN and HSE06, on an earlier build. HSE06 relaxed those starts. To find two states that a downhill path joins, one charge's structure is then given the other charge and relaxed. Each method relaxed both states at those spins, and followed each along the line through the minima, with closed shells kept unpolarised. Lower electronic states were searched for at both minima's structures, and not at the other points. The points take a looser SCF tolerance than the default, which moved a test's energy by under 0.2 meV. Where the carrier leaves its orbital on the defect, the difference of the two curves is extended as a straight line. Levels have Kumagai and Oba's correction (Phys. Rev. B 89, 195205), and count from that method's own band edges. The ions beyond the cell are added, as a second vibration that a point charge displaces, to the relaxation energies, Huang–Rhys factors, light, barriers and cross-sections. Cross-sections follow Alkauskas, Yan and Van de Walle (Phys. Rev. B 90, 075202), on each method's anharmonic curves. All take HSE06's electron–phonon coupling with the bands within 26 meV of the edge, uncorrected for the cell's charge, and a point charge's Sommerfeld factor at HSE06's harmonic mean mass. That analysis is by our own code. There is no spin–orbit coupling, dispersion term, vibrational entropy or narrowing of the gap by vibrations.", "lab_check": {"result": "This kind missed most of the marks that were set before it was compared with measurements. Only its levels passed. The figures are HSE06's, mostly for Si, Ge and GaN, and no gate oxide or silicon nitride was checked.", "levels": "Passed in HSE06 and DD-r²SCAN, and missed in the other two. 55 of 57 were found, and missed by 0.13 eV on average (10% of the gap), and by up to 0.67. DD-r²SCAN's missed by 0.13, HISS's by 0.18 and r²SCAN's by 0.28. Differences within a host missed by 0.14 eV, which is 90% of their mean size, though those over 0.2 eV had the right sign in 93% of pairs. The only three in oxides (Ga₂O₃ and ZnO) were all about 0.4 eV too shallow (34 to 71% of their depth). HSE06's gaps of GaN and AlN are 8% too narrow, and the other hybrids' 5 to 16% too wide. Oxides' gaps may be further off.", "relaxation_energies": "Missed. 20 were too large by 0.17 eV on average (53% of the measured mean), as an offset and not a factor, and the other hybrids' were larger still. In GaN about 0.07 eV of that comes from how the measured ones are defined. Changes within a host were good to 28%, and those over 0.1 eV had the right sign in 96% of pairs. Ten phonon energies were 37% too low, largely as they leave out the ions beyond the cell.", "light": "Missed. All 16 energies were too low, by 0.45 eV on average (17%; DD-r²SCAN's missed by 12% and HISS's by 11%) and by up to 1.3 in ZnO, though changes over 0.2 eV within a host all had the right sign. Ten widths in GaN were within 11% on average, but their order was unreliable.", "cross_sections": "Missed badly. 30 of 44 got a value. The 16 that release under three times their relaxation energy were off by a median factor of 10, and by up to 10⁵. The other 14 were off by a median factor of about 6,000, and by up to 10¹⁰ or more, nearly all too low, as were all 7 at attractive centres.", "barriers": "Missed. The cross-sections' own had a value for only 11, which missed by 0.02 eV on average, or as much as their size. Of the 16 classical barriers on the curves, 8 were under 0.1 eV, and the rest were 0.12 to 2.3 eV. So a high barrier or a small cross-section here doesn't show that the real capture is slow."}, "known_error": "A random sample, of 69 levels of 25 defects, was repeated in HSE06 in a cell about twice as large, at one k-point. In gaps over 2 eV the levels moved by 0.3% of the gap on average, the relaxation energies by 1.5% of their mean and the barriers by 5% of theirs. In narrower gaps those were 1.3%, 7% and 27%, the last mostly in a few cases. Cross-sections typically moved under twofold, but at worst by over 10⁵ (in Ge). By the later, fuller set of those repeats, about one in nine distances between the minima, and one in seven Huang–Rhys factors, moved by 10% or more. Searching 26 crossings in all coordinates changed their barriers by about 20% of their mean, and lowered 5 by over 0.1 eV. In a small cell, VASP's HSE06 repeated 172 sums of the two relaxation energies to 0.3% of their mean in the wider gaps, and to 0.5% in the narrower. In one more it ended in another electronic state, and was 55% higher. A barrier that rests on an extended curve is rough. Searching 61 defects again, with three times the random moves, found a lower state at 7 of their 183 stable charges (4%).", "definitions": "Q is the mass-weighted distance along the straight line from the higher charge's minimum (x = 0) to the lower's (x = 1). A charge's relaxation energy is its energy at the other's structure above its own minimum. Its phonon energy is from the cell's curvature along Q about that minimum, and its Huang–Rhys factor counts the phonons in its relaxation. A barrier on the curves is the least classical energy at which the two states meet, with the carrier at its band's edge. Tunnelling or a crossing off the line can make a real activation energy far lower, and a repulsive centre's field adds to it. Marcus's is (released − λ)²/4λ, for the mean relaxation energy λ, where the two are within twofold. A capture is inverted if it releases more than the final charge's relaxation energy. Light's energies are vertical ones, between the level and that band's edge. They're given where they lie in the gap and both charges keep the carrier on the defect, and don't show that it glows. A width is at half height, for a Gaussian. It takes one vibration along the line for all those in the cell, and so is narrower than they would give wherever soft and stiff ones both take part. A cross-section is for direct capture by many phonons alone, into one final structure, and is the coefficient over √(3kT/m), with the density-of-states mass. It leaves out capture through excited or hydrogen-like states, other vibrations, Auger capture and light, so a real one can be far larger. The carrier is taken to be in its band, though many oxides trap holes by themselves. A host's atom between the sites, with an empty site beside it, has sometimes just swung aside by about 1 Å, with its bonds whole. A small v is a vacancy.", "notes_with_values_in_HSE06_unless_they_name_another_method": ["Some of these results are doubtful; see the notes after them."], "band_gap_eV": {"HSE06": 3.21, "DD-r²SCAN": 3.69, "HISS": 4.06, "r²SCAN": 2.36}, "level_above_valence_band_eV": {"HSE06": 0.82, "DD-r²SCAN": 1.01, "HISS": 1.05, "r²SCAN": 0.39}, "distance_between_the_minima_u½Å": {"HSE06": 2.28, "DD-r²SCAN": 2.22, "HISS": 2.26, "r²SCAN": 1.89}, "longest_move_of_an_atom_Å": {"HSE06": 0.15, "DD-r²SCAN": 0.14, "HISS": 0.15, "r²SCAN": 0.12}, "part_of_each_relaxation_energy_from_ions_beyond_the_cell_eV": 0.14, "states": [{"charge": 1, "net_spin_μB": 1, "structure_in_HSE06": "One P lies on a 4-fold site of N, with 4 Ga at 2.23 to 2.29 Å. One P lies on a 4-fold site of N, with 4 Ga at 2.23 to 2.29 Å. Those two atoms are 3.01 Å apart.", "relaxation_energy_eV": {"HSE06": 0.49, "DD-r²SCAN": 0.49, "HISS": 0.55, "r²SCAN": 0.37}, "phonon_energy_meV": {"HSE06": 24, "DD-r²SCAN": 25, "HISS": 26, "r²SCAN": 23}, "Huang_Rhys_factor": {"HSE06": 16.0, "DD-r²SCAN": 16.0, "HISS": 17.0, "r²SCAN": 11.0}}, {"charge": 0, "net_spin_μB": 0, "structure_in_HSE06": "One P lies on a 4-fold site of N, with 4 Ga at 2.19 to 2.22 Å. One P lies on a 4-fold site of N, with 4 Ga at 2.19 to 2.22 Å. Those two atoms are 3.29 Å apart.", "relaxation_energy_eV": {"HSE06": 0.61, "DD-r²SCAN": 0.62, "HISS": 0.67, "r²SCAN": 0.48}, "phonon_energy_meV": {"HSE06": 28, "DD-r²SCAN": 29, "HISS": 30, "r²SCAN": 28}, "Huang_Rhys_factor": {"HSE06": 18.0, "DD-r²SCAN": 18.0, "HISS": 19.0, "r²SCAN": 13.0}}], "electron_capture": {"reaction": "P_N–P_N(+1) + e⁻ → P_N–P_N(0)", "centre": "attractive", "energy_released_eV": {"HSE06": 2.39, "DD-r²SCAN": 2.68, "HISS": 3.01, "r²SCAN": 1.97}, "Marcus's_barrier_eV": {"HSE06": 1.56, "DD-r²SCAN": 2.04, "HISS": 2.34, "r²SCAN": 1.41}, "emitted_light_eV": {"HSE06": 1.78, "DD-r²SCAN": 2.06, "HISS": 2.33, "r²SCAN": 1.49}, "its_width_at_0_K_eV": {"HSE06": 0.39, "DD-r²SCAN": 0.4, "HISS": 0.41, "r²SCAN": 0.37}, "absorbed_light_that_frees_the_carrier_eV": {"HSE06": 2.88, "DD-r²SCAN": 3.17, "HISS": 3.56, "r²SCAN": 2.34}, "doubts_on_the_cross_section": "In HSE06 the capture releases over three times its relaxation energy, where one vibration gives far too little, and other routes usually take over. The coupling along the line is very weak, as it is where symmetry forbids it, so other vibrations, or a band just past the edge, may carry the capture. An attractive centre often captures much faster through its hydrogen-like states.", "direct_multiphonon_cross_section_at_300_K_cm²": {"HSE06": "under 1e-24", "DD-r²SCAN": "under 1e-24", "HISS": "under 1e-24", "r²SCAN": "under 1e-24"}, "in_HSE06": {"coupling_eV_per_u½Å": 0.0004, "coupling_taken_at": "P_N–P_N(0)", "Sommerfeld_factor_at_300_K": 7.4}}, "hole_capture": {"reaction": "P_N–P_N(0) + h⁺ → P_N–P_N(+1)", "centre": "neutral", "energy_released_eV": {"HSE06": 0.82, "DD-r²SCAN": 1.01, "HISS": 1.05, "r²SCAN": 0.39}, "barrier_rests_on_an_extended_curve_in": "r²SCAN", "barrier_on_the_curves_eV": {"HSE06": 0.08, "r²SCAN": 0.0}, "Marcus's_barrier_eV": {"HSE06": 0.03, "DD-r²SCAN": 0.09, "HISS": 0.08, "r²SCAN": 0.0}, "emitted_light_eV": {"HSE06": 0.33, "DD-r²SCAN": 0.52, "HISS": 0.5}, "its_width_at_0_K_eV": {"DD-r²SCAN": 0.33, "HISS": 0.35}, "absorbed_light_that_frees_the_carrier_eV": {"HSE06": 1.43, "DD-r²SCAN": 1.63, "HISS": 1.72, "r²SCAN": 0.87}, "doubts_on_the_cross_section": "With the coupling at P_N–P_N(0) instead, HSE06 gives 9e-16 cm². A value over 3.2e-14 cm² passes what s-wave scattering allows at 300 K, so it only shows that the capture is very fast.", "direct_multiphonon_cross_section_at_300_K_cm²": {"HSE06": 9.8e-15, "DD-r²SCAN": 1.1e-15, "HISS": 2e-15, "r²SCAN": 4.1e-14}, "its_range_among_the_hybrids_in_decades": 0.9, "in_HSE06": {"coupling_eV_per_u½Å": 0.049, "coupling_taken_at": "P_N–P_N(+1)", "Sommerfeld_factor_at_300_K": 1.0, "coefficient_at_300_K_cm³_per_s": 9.9e-08, "cross_section_cm²": {"150 K": 9.9e-15, "450 K": 1.1e-14}, "its_activation_energy_near_300_K_eV": 0.0}}, "agreement_between_methods": {"the_level_lies": {"in the gap's lower half": "HSE06, DD-r²SCAN, HISS and r²SCAN"}, "the_lower_barrier_on_the_curves_is": {"the hole's": "HSE06, DD-r²SCAN, HISS and r²SCAN"}, "the_electron's_capture_is": {"inverted": "HSE06, DD-r²SCAN, HISS and r²SCAN"}, "the_hole's_capture_is": {"inverted": "HSE06, DD-r²SCAN, HISS and r²SCAN"}, "range_of_λ_among_the_hybrids_as_percent_of_its_mean": 11}, "atoms_in_HSE06": {"orbital_that_takes_the_carrier": "By Löwdin's projections at x = 0.5 and one k-point, which can make like atoms differ, it has 26% on P2 (mostly p), 26% on P1 (mostly p), 6% on Ga3 (mostly p), 5% on N1 (mostly p) and 5% on N2 (mostly p), and 6% on the half of the atoms that is furthest from the defect.", "bonds_and_near_distances_that_change_most_Å_from_+1_to_0": ["P1–P2 3.01 → 3.29", "Ga7–P2 2.289 → 2.194", "Ga6–P1 2.286 → 2.193", "Ga3–N4 1.873 → 1.912", "Ga3–N3 1.873 → 1.910", "N1–Ga8 1.951 → 1.918", "N2–Ga9 1.950 → 1.918"], "columns": "atom | place at x = 0, in Å from the defect's middle | move to x = 1, in Å | moments at x = 0 and 1, in μB | Bader charges likewise", "nearest_atoms": ["P1 | -1.50 0.00 0.00 | -0.14 0.03 0.03 | 0.25 0.00 | -0.97 -1.12", "P2 | 1.50 0.00 0.00 | 0.14 0.03 0.03 | 0.25 0.00 | -0.97 -1.12", "Ga1 | -1.58 -2.08 0.79 | -0.01 0.03 -0.01 | 0.01 0.00 | 1.54 1.52", "Ga2 | 1.56 -2.08 0.80 | 0.01 0.03 -0.02 | 0.01 0.00 | 1.54 1.52", "Ga3 | 0.00 1.33 0.97 | 0.00 -0.12 -0.08 | 0.07 0.00 | 1.35 1.33", "Ga4 | 1.57 0.04 -2.23 | 0.01 0.00 0.04 | 0.01 0.00 | 1.56 1.54", "Ga5 | -1.58 0.04 -2.24 | -0.01 0.00 0.04 | 0.01 0.00 | 1.56 1.54", "Ga6 | -3.37 1.07 0.77 | -0.06 -0.01 -0.01 | 0.06 0.00 | 1.53 1.51", "Ga7 | 3.37 1.08 0.79 | 0.06 -0.02 -0.01 | 0.06 0.00 | 1.53 1.51", "N1 | 4.80 0.04 0.05 | 0.08 0.00 0.00 | 0.05 0.00 | -1.66 -1.68", "N2 | -4.81 0.03 0.04 | -0.08 0.00 0.00 | 0.05 0.00 | -1.66 -1.68", "N3 | 0.00 2.96 0.04 | 0.00 -0.03 0.01 | 0.01 0.00 | -1.66 -1.67", "N4 | -0.01 1.00 2.82 | 0.00 -0.01 -0.03 | 0.01 0.00 | -1.67 -1.68", "Ga8 | 6.40 0.96 0.69 | 0.04 0.00 0.00 | 0.01 0.00 | 1.69 1.69", "Ga9 | -6.41 0.94 0.69 | -0.04 0.00 0.00 | 0.01 0.00 | 1.69 1.69"]}, "curves_in_HSE06": {"columns": "x | Q in u½Å | the cell's energy in eV above its own minimum, of P_N–P_N(+1) | of P_N–P_N(0). Brackets mark a point that the curve leaves out, as one charge's electrons are changing their state there or before it, and a dash one that wasn't obtained.", "points": ["-2.62 | -5.99 | 2.617 | (5.599)", "-1.95 | -4.45 | 1.411 | 3.941", "-1.30 | -2.95 | 0.607 | 2.410", "-0.64 | -1.45 | 0.143 | 1.233", "0.00 | 0.00 | 0.000 | 0.464", "0.25 | 0.57 | 0.022 | 0.262", "0.50 | 1.14 | 0.087 | 0.117", "0.75 | 1.71 | 0.194 | 0.029", "1.00 | 2.28 | 0.343 | 0.000", "1.55 | 3.53 | 0.804 | 0.143", "2.12 | 4.83 | (1.468) | 0.607", "2.68 | 6.12 | – | 1.410", "3.26 | 7.44 | – | 2.614"]}, "host_crystal": {"primitive_cell_Å": ["3.1839 0.0000 0.0000", "-1.5920 2.7574 0.0000", "0.0000 0.0000 5.1846"], "supercell_matrix": [[3, -1, 1], [-2, -3, 2], [1, -2, -2]], "nearest_image_Å": 12.6, "means_over_directions_in_r²SCAN": {"optical_permittivity": 5.43, "static_permittivity": 9.95, "mean_longitudinal_optical_phonon_meV": 91}, "masses_of_one_band_and_valley_in_HSE06": {"electron": {"density_of_states": 0.2, "harmonic_mean": 0.2}, "hole": {"density_of_states": 1.4, "harmonic_mean": 0.51}}}, "notes_on_the_results": {"notes_with_values_in_HSE06_unless_they_name_another_method": ["P_N–P_N(+1) is never the lowest charge (a negative U), by at least 0.02 eV: +2 and 0 are equal at 0.84 eV from the valence band's edge."]}, "run_times": ["HSE06 relaxation and search for lower electronic states in our DFT code, 3 runs (156 atoms): 19 to 27 s each on one H100.", "HSE06 in our DFT code: both charges' relaxations, the points of both curves, and the searches for lower electronic states (156 atoms): 142 s on one H100.", "HSE06 relaxation of the perfect supercell, and band edges in the primitive cell, in our DFT code (156 atoms): 19 s on one H200.", "HSE06 electron–phonon couplings with the band edges in our DFT code (156 atoms): 122 s on one H100.", "DD-r²SCAN in our DFT code: both charges' relaxations, the points of both curves, and the searches for lower electronic states (156 atoms): 181 s on one H100.", "DD-r²SCAN relaxation of the perfect supercell, and band edges in the primitive cell, in our DFT code (156 atoms): 17 s on one H200.", "HISS in our DFT code: both charges' relaxations, the points of both curves, and the searches for lower electronic states (156 atoms): 219 s on one H100.", "HISS relaxation of the perfect supercell, and band edges in the primitive cell, in our DFT code (156 atoms): 28 s on one H200.", "r²SCAN in our DFT code: both charges' relaxations, the points of both curves, and the searches for lower electronic states (156 atoms): 655 s on 32 vCPUs (Intel Xeon 6975P-C).", "r²SCAN relaxation of the perfect supercell, and band edges in the primitive cell, in our DFT code (156 atoms): 12 s on one H200."]}